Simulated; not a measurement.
{"formula": "GdNi3Al9", "space_group": "R32", "property": "electric field gradients and quadrupole couplings", "method": {"name": "r²SCAN", "program": "our DFT code", "known_error": "In our tests on 74 crystals, none a known magnet or with a U, 83 quadrupole couplings lay typically 10% from the measured ones, but small ones can be far off, and in four salts with nearly degenerate d orbitals Fe's Mössbauer splittings were mostly 1.6 to 3 times too large."}, "notes": ["The gradients are for atoms at rest. Vzz is the tensor's principal value of largest size. A coupling is the size of eQVzz/h, for the isotope's tabulated quadrupole moment Q (Stone, IAEA, INDC(NDS)-0833, 2021). A site's number counts its element's sites in the structure's order.", "Spin–orbit coupling is left out, which can move the gradients at and beside Gd. In our tests it moved some heavy elements' by next to nothing, and Bi's in Bi₂Se₃ by over half.", "The gradient at Ni is less sure than the known error says. In our repeats of gradients over 0.3 × 10²¹ V/m² that passed our other checks, our DFT code's and VASP's sizes differed by over a quarter at 17 of 48 sites of Ni and 12 of 44 of Ir, against 4% of all others.", "The gradient at Gd is less sure than the known error says: in our tests on three metals, Gd's was 0.4 to 1.6 times the measured one.", "The gradients are those of the magnetic state, whose order, uneven filling of the orbitals or slight distortion can give a site a gradient or an asymmetry that the structure's symmetry forbids. Where it makes a site's atoms differ, the largest is given. An NQR line leaves out the hyperfine field of that order, which would split it.", "The remaining notes are on the crystal's structure and ground state.", "r²SCAN can choose the wrong magnetic order in a metal."], "caution": "Some of these results are doubtful; see the notes after them.", "values": {"sites": {"Gd": {"Vzz_1e21_V_per_m2": -0.38, "asymmetry": 0.0, "isotope": "155Gd", "quadrupole_coupling_size_MHz": 11.8, "highest_NQR_line_MHz": 5.9}, "Ni": {"Vzz_1e21_V_per_m2": 0.75, "asymmetry": 0.24, "isotope": "61Ni", "quadrupole_coupling_size_MHz": 2.95, "highest_NQR_line_MHz": 1.49}, "Al1": {"Vzz_1e21_V_per_m2": 0.19, "asymmetry": 0.0, "Vzz_axis": "along c (towards a neighbouring Al)", "isotope": "27Al", "quadrupole_coupling_size_MHz": 0.669, "highest_NQR_line_MHz": 0.201}, "Al2": {"Vzz_1e21_V_per_m2": -0.04, "asymmetry": 0.0, "Vzz_axis": "along c (towards a neighbouring Al)", "isotope": "27Al", "quadrupole_coupling_size_MHz": 0.146, "highest_NQR_line_MHz": 0.044}, "Al3": {"Vzz_1e21_V_per_m2": 1.22, "asymmetry": 0.0, "Vzz_axis": "along c (towards a neighbouring Al)", "isotope": "27Al", "quadrupole_coupling_size_MHz": 4.32, "highest_NQR_line_MHz": 1.29}, "Al4": {"Vzz_1e21_V_per_m2": -5.46, "asymmetry": 0.0, "Vzz_axis": "along c (towards a neighbouring Ni)", "isotope": "27Al", "quadrupole_coupling_size_MHz": 19.3, "highest_NQR_line_MHz": 5.8}, "Al5": {"Vzz_1e21_V_per_m2": 1.79, "asymmetry": 0.41, "Vzz_axis": "at right angles to c", "isotope": "27Al", "quadrupole_coupling_size_MHz": 6.35, "highest_NQR_line_MHz": 1.85}, "Al6": {"Vzz_1e21_V_per_m2": 3.57, "asymmetry": 0.12, "Vzz_axis": "at 77° to its shortest bond (to Ni)", "isotope": "27Al", "quadrupole_coupling_size_MHz": 12.7, "highest_NQR_line_MHz": 3.78}}}, "structure": {"cell": {"a": 7.255, "c": 27.319}, "sites": [["Gd", "6c", 0, 0, 0.1668], ["Ni", "18f", 0, 0.6606, 0.4179], ["Al", "6c", 0, 0, 0.0518], ["Al", "6c", 0, 0, 0.2819], ["Al", "6c", 0, 0, 0.3867], ["Al", "9d", 0.6658, 0, 0], ["Al", "9e", 0.7923, 0, 0.5], ["Al", "18f", 0, 0.329, 0.5683]], "relaxed_in": "r²SCAN", "starting_structure": "a calculated one from the Materials Project"}, "ground_state": {"method": "r²SCAN", "program": "our DFT code", "energy_above_hull_meV_per_atom": 0, "magnetic_order": "antiferromagnetic"}, "notes_on_the_results": {"notes": ["At Al2, a coarser mesh of k-points changes the gradient by 14%.", "By Löwdin's projections, Al4's p orbital along the axis of Vzz holds 0.88 electrons, and the two across it 0.59 each on average; Al5's p orbital along the axis of Vzz holds 0.68 electrons, and the two across it 0.78 each on average; Al6's p orbital along the axis of Vzz holds 0.61 electrons, and the two across it 0.81 each on average. These counts move charge from anions to cations, so they compare only between sites with like neighbours, and to about 0.03 electron. In our tests such counts followed large changes of a gradient, but not always those of about 10%.", "At Gd and Ni, a coarser mesh of k-points may change the gradient by up to a quarter, or by 0.04 × 10²¹ V/m² where it is small."]}, "run_times": {"this_property": ["Our DFT code, r²SCAN single point with electric field gradients, 2 runs (26 atoms, spin-polarised): 63 s (196 k-points) and 85 s (245 k-points) on 16 vCPUs (AMD EPYC).", "Our DFT code, r²SCAN single point (26 atoms, 245 k-points, spin-polarised): 1.8 min on 16 vCPUs (AMD EPYC).", "Together these used 68 vCPU-minutes."]}}